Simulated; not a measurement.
{"formula": "Ba2AlCrTe5", "space_group": "Cmc2_1", "property": "relaxed structure and formation energy", "method": {"name": "r²SCAN+rVV10", "program": "dft"}, "notes": ["A learned potential took the relaxation's first steps, and DFT finished it. No distortion of lower symmetry was looked for, except any that an order of spins or orbitals brings, so the crystal may be unstable against one.", "The values with spin–orbit coupling rest on a further run, with no atom moved and the spins started along c. All the others leave it out.", "The hull is built from a list of measured and predicted phases of these elements, in the same method. Most of those were relaxed by a learned potential and then loosely by DFT, which in a few left the potential's cell as it was.", "In our tests the cohesive energies of 22 transition metals missed by 0.4 eV per atom on average, and a compound carries its elements' errors in proportion.", "A label such as Ba1 counts that element's sites, in the structure's order.", "The formation energy is relative to bcc Ba, fcc Al, antiferromagnetic bcc Cr and trigonal Te.", "Our list of phases has no other structure of this formula, so none was compared.", "Its gap is called direct or indirect in the zone of the magnetic cell, which is twice as large as the crystal's primitive cell and folds its bands.", "Without a U, the gap in r²SCAN+rVV10 of a compound with moments on an open d shell can be several times too narrow.", "With spin–orbit coupling a gap in r²SCAN+rVV10 is usually too narrow, so it needn't be nearer the real one than the gap without.", "r²SCAN+rVV10 can choose the wrong magnetic order, or give one to a crystal that really has none."], "caution": "Some of these results are doubtful; see the notes after them.", "values": {"formation_energy_eV_per_atom": -1.189, "energy_above_hull_meV_per_atom": 55, "cohesive_energy_eV_per_atom": 3.91, "band_gap_eV": 0.48, "gap_is_direct": false, "least_direct_gap_eV": 0.81, "density_g_per_cm3": 5.48, "volume_Å3_per_atom": 33.37, "magnetic_order": "antiferromagnetic", "kind_of_order_is_decided_in_this_method": false, "net_moment_μB_per_formula_unit": 0.0, "formation_energy_with_spin_orbit_eV_per_atom": -1.181, "band_gap_with_spin_orbit_eV": 0.3, "dimensions_of_bonding": 3, "is_polar": true, "nearest_neighbours_Å": {"Al–Te": 2.55, "Cr–Te": 2.76, "Ba–Te": 3.41}, "neighbours": {"Ba1": "8 Te at 3.41 to 4.09 Å", "Ba2": "8 Te at 3.45 to 3.89 Å", "Al": "4 Te (1 at 2.55, 1 at 2.64 and 2 at 2.67 Å) [AlTe₄ tetrahedron, angles 102 to 117°]", "Cr": "6 Te at 2.76 to 2.96 Å [CrTe₆ octahedron, angles 80 to 102°]", "Te1": "2 Al at 2.67 Å (109° apart), 1 Cr at 2.96 Å and 2 Ba at 3.89 and 4.09 Å", "Te2": "2 Cr at 2.81 Å (102° apart) and 3 Ba (1 at 3.41 and 2 at 3.48 Å)", "Te3": "1 Al at 2.64 Å, 2 Cr at 2.89 Å and 3 Ba (1 at 3.66 and 2 at 3.80 Å)", "Te4": "1 Cr at 2.76 Å and 4 Ba (2 at 3.42 and 2 at 3.45 Å)", "Te5": "1 Al at 2.55 Å and 4 Ba (2 at 3.45 and 2 at 3.48 Å)"}, "shortest_distances_of_other_pairs_Å": {"Al–Cr": 3.73}, "lowest_mixture_of_other_formulas": [{"formula": "BaAl2Te4", "space_group": "P4/nbm", "share_of_atoms": 0.389, "formation_energy_eV_per_atom": -1.061, "structure_is_from": "the Materials Project"}, {"formula": "BaTe", "space_group": "Fm-3m", "share_of_atoms": 0.333, "formation_energy_eV_per_atom": -2.114, "structure_is_from": "the Materials Project"}, {"formula": "Cr2Te3", "space_group": "P-31c", "share_of_atoms": 0.278, "formation_energy_eV_per_atom": -0.454, "structure_is_from": "the Materials Project"}], "energy_above_that_mixture_meV_per_atom": 55}, "structure": {"cell": {"a": 4.355, "b": 20.108, "c": 13.718}, "sites": [["Ba", "4a", 0, 0.1204, 0], ["Ba", "4a", 0, 0.1308, 0.3752], ["Al", "4a", 0, 0.4325, 0.2508], ["Cr", "4a", 0, 0.2059, 0.6625], ["Te", "4a", 0, 0.0595, 0.6389], ["Te", "4a", 0, 0.2885, 0.0334], ["Te", "4a", 0, 0.3057, 0.3002], ["Te", "4a", 0, 0.3426, 0.6842], ["Te", "4a", 0, 0.4996, 0.4086]], "relaxed_in": "r²SCAN+rVV10", "before_relaxation": {"source": "a calculated one from the Alexandria database", "space_group": "Cmc2_1", "cell": {"a": 4.394, "b": 20.643, "c": 13.778}, "sites": [["Ba", "4a", 0, 0.1242, 0], ["Ba", "4a", 0, 0.1274, 0.3761], ["Al", "4a", 0, 0.4277, 0.2519], ["Cr", "4a", 0, 0.2063, 0.6617], ["Te", "4a", 0, 0.0661, 0.6392], ["Te", "4a", 0, 0.2892, 0.033], ["Te", "4a", 0, 0.3029, 0.2978], ["Te", "4a", 0, 0.34, 0.685], ["Te", "4a", 0, 0.4959, 0.4088]]}}, "notes_on_the_results": {"notes": ["Through its 8 Te, Ba1 shares faces with 3 Ba, edges with 3 Ba, 2 Al and 3 Cr, and corners with 4 Ba, 2 Al and 3 Cr. Through its 8 Te, Ba2 shares faces with 3 Ba and 1 Cr, edges with 3 Ba and 2 Cr, and corners with 4 Ba, 5 Al and 2 Cr. Through its 4 Te, Al shares edges with 2 Ba and 2 Cr, and corners with 7 Ba and 2 Al (Al–Te–Al 109°). Through its 6 Te, Cr shares a face with 1 Ba, edges with 5 Ba, 2 Al and 2 Cr, and corners with 5 Ba.", "The magnetic order is undecided, since the lowest states are too close to rank with confidence.", "Its band edges weren't searched for again with spin–orbit coupling, so its gap with that may be too wide."], "on_the_method": {"known_error": "On compounds with a large volume per atom in our tests, it missed measured formation enthalpies by 0.06 eV per atom and volumes by 1.7% on average. Its competing phases and elements may have used any of our builds. Put on one zero, their energies agreed within 0.13 meV per atom in nine of ten, but about one magnetic run in fifty ended in another state."}}, "run_times": {"relaxation_and_ground_state": ["The learned potential PET-OMat, first guess at the structure, which DFT may not use (18 atoms): 10 s on 4 vCPUs (AMD EPYC).", "r²SCAN+rVV10 single point (18 atoms, 20 k-points, spin-polarised): 41 s on 4 vCPUs (AMD EPYC).", "r²SCAN+rVV10 single point, 12 runs (spin-polarised): from 11 s (18 atoms, 40 k-points, light settings) to 2.2 min (72 atoms, 36 k-points, light settings) on 16 vCPUs (AMD EPYC), summing to 8.4 min.", "r²SCAN+rVV10 relaxation (18 atoms, 40 k-points, spin-polarised, 6 steps): 58 s on 16 vCPUs (AMD EPYC).", "r²SCAN+rVV10 single point with band energies, 3 runs (36 atoms, spin-polarised): from 61 s (10 k-points, bands at 14 k-points) to 2.7 min (40 k-points, bands at 43 k-points) on 16 vCPUs (AMD EPYC), summing to 5.0 min.", "r²SCAN+rVV10+SOC single point with band energies (36 atoms, 10 k-points, bands at 14 k-points): 3.2 min on 16 vCPUs (AMD EPYC).", "Together these used 4.7 vCPU-hours."]}}